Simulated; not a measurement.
{"formula": "TiZn3Ga3", "space_group": "R-3m", "property": "relaxed structure and formation energy", "method": {"name": "r²SCAN", "program": "dft", "known_error": "On alloys and other crystals with few anions or none in our tests, it missed measured formation enthalpies by 0.05 eV per atom and volumes by 1.5% on average. Its competing phases and elements may have used any of our builds. Put on one zero, their energies agreed within 0.13 meV per atom in nine of ten, but about one magnetic run in fifty ended in another state."}, "notes": ["A learned potential took the relaxation's first steps, and DFT finished it. No distortion of lower symmetry was looked for, except any that an order of spins or orbitals brings, so the crystal may be unstable against one.", "The hull is built from a list of measured and predicted phases of these elements, in the same method. Most of those were relaxed by a learned potential and then loosely by DFT, which in a few left the potential's cell as it was.", "In our tests the cohesive energies of 22 transition metals missed by 0.4 eV per atom on average, and a compound carries its elements' errors in proportion.", "The states at the Fermi level are averaged over about 0.1 eV.", "The formation energy is relative to ω-Ti (lower in r²SCAN than its usual form), hcp Zn and α-Ga.", "Our list of phases has no other structure of this formula, so none was compared."], "structure": {"cell": {"a": 5.362, "c": 13.885}, "sites": [["Ti", "3a", 0, 0, 0], ["Zn", "9d", 0.5, 0, 0.5], ["Ga", "9e", 0.5, 0, 0]], "relaxed_in": "r²SCAN", "before_relaxation": {"source": "a calculated one, made by putting other elements into a structure from the Materials Project or the Crystallography Open Database and relaxing it with the learned potential PET-OMat", "space_group": "R-3m", "cell": {"a": 5.474, "c": 13.87}, "sites": [["Ti", "3a", 0, 0, 0], ["Zn", "9d", 0.5, 0, 0.5], ["Ga", "9e", 0.5, 0, 0]]}}, "values": {"formation_energy_eV_per_atom": -0.216, "energy_above_hull_meV_per_atom": 19, "cohesive_energy_eV_per_atom": 2.73, "band_gap_eV": 0.0, "states_at_fermi_level_per_eV_per_atom": 0.3, "unenhanced_sommerfeld_coefficient_mJ_per_K2_per_mol_of_atoms": 0.7, "density_g_per_cm3": 6.53, "volume_Å3_per_atom": 16.46, "magnetic_order": "none", "dimensions_of_bonding": 3, "is_polar": false, "nearest_neighbours_Å": {"Ga–Ga": 2.68, "Ti–Ga": 2.68, "Zn–Zn": 2.68}, "neighbours": {"Ti": "6 Ga at 2.68 Å and 6 Zn at 2.78 Å [cuboctahedron]", "Zn": "4 Zn at 2.68 Å, 2 Ti at 2.78 Å and 4 Ga at 2.78 Å", "Ga": "4 Ga at 2.68 Å, 2 Ti at 2.68 Å and 4 Zn at 2.78 Å"}, "lowest_mixture_of_other_formulas": [{"formula": "TiZnGa2", "space_group": "P4/mmm", "share_of_atoms": 0.571, "formation_energy_eV_per_atom": -0.412, "structure_is_from": "the Materials Project"}, {"formula": "Zn", "share_of_atoms": 0.286}, {"formula": "Ga", "share_of_atoms": 0.143}], "energy_above_that_mixture_meV_per_atom": 19}, "notes_on_the_results": {"notes": ["No lower state came from starting with parallel or opposed spins."]}, "run_times": {"relaxation_and_ground_state": ["The learned potential PET-MAD, first guess at the structure, which DFT may not use (7 atoms): 11 s on 4 vCPUs (Intel Xeon).", "r²SCAN single point, 9 runs: from 6 s (7 atoms, 7×7×7 k-mesh, light settings) to 14 s (7 atoms, 7×7×7 k-mesh, spin-polarised, light settings) on 4 vCPUs, summing to 84 s.", "r²SCAN single point, 2 runs (14 atoms, spin-polarised, light settings): 11 s (200 k-points) and 14 s (216 k-points) on 16 vCPUs (Intel Xeon).", "r²SCAN relaxation (7 atoms, 7×7×7 k-mesh, 4 steps): 9 s on 4 vCPUs (Intel Xeon 6975P-C).", "r²SCAN relaxation (7 atoms, 9×9×9 k-mesh, 4 steps): 5 s on 16 vCPUs (AMD EPYC).", "r²SCAN single point with band energies (7 atoms, 432 k-points, bands at 189 k-points): 27 s on 4 vCPUs (Intel Xeon Platinum 8259CL).", "Together these used 17 vCPU-minutes."]}}